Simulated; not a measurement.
{"formula": "Ca2Ta2O7", "space_group": "C2/m", "property": "point defect", "of": {"defect": "F on O's site", "site": ["O", "8j", 0.2265, 0.1588, 0.2055]}, "method": {"name": "HSE06 supercell at one k-point, with the atoms held where r²SCAN left them after a search in PBEsol, and corrected for its size", "program": "VASP 6.6.1, with our DFT code for the band gap and the permittivities, and pydefect 0.10.1 for the correction"}, "notes": ["Charges from +1 to −1 were calculated, in a supercell of 66 atoms whose images lie 9.7 Å apart. There, at one mean-value k-point, away from Γ, VASP relaxed twelve defect structures with PBEsol, and then, with r²SCAN, the best at each charge that the defect held. A relaxation stops, often at its first step in the second functional, once it is predicted to gain under 4 meV more in the first or 8 meV in the second, and that gain is counted. One that runs out of steps may have up to 50 meV left. The size correction (after Kumagai and Oba) uses a static permittivity of 6.7 to 14.2 by axis. Of three sites it is on the one that is lowest at a charge of +1, by 0.13 and 0.38 eV in PBEsol. Its other charges were started only there, and on another site its levels may differ.", "Only the nearest neighbours are listed, so longer bonds may be left out.", "The remaining notes are on the crystal's structure and ground state.", "In a wide-gap oxide of Ti, V, Nb, Ta, Mo or W, the gap in r²SCAN is typically 0 to 15% below the measured edge of absorption, by our tests."], "caution": "Some of these results are doubtful; see the notes after them.", "values": {"host_band_gap_eV": 6.25, "stable_charges": [1, 0, -1], "transition_levels": [{"charges": "+1/0", "above_valence_band_eV": 5.0, "below_conduction_band_eV": 1.24}, {"charges": "0/-1", "above_valence_band_eV": 5.55, "below_conduction_band_eV": 0.7}]}, "structure": {"cell": {"a": 6.709, "b": 9.698, "c": 5.514, "beta": 100.68}, "sites": [["Ca", "4g", 0, 0.3122, 0], ["Ta", "4i", 0.255, 0, 0.3906], ["O", "2c", 0, 0, 0.5], ["O", "4i", 0.4345, 0, 0.707], ["O", "8j", 0.2265, 0.1588, 0.2055]], "relaxed_in": "r²SCAN", "starting_structure": "a calculated one from the Alexandria database"}, "ground_state": {"method": "r²SCAN", "program": "our DFT code", "energy_above_hull_meV_per_atom": 58, "magnetic_order": "none"}, "notes_on_the_results": {"notes": ["VASP then ran HSE06 on three of the defect's structures and on the perfect cell, with the atoms held. Those are the states that were stable in r²SCAN or might become so, and the hybrid hasn't tested any other charge. The valence-band top is the perfect cell's highest level, moved by r²SCAN's step from its k-point to the true top, and the gap of 6.2 eV is HSE06's by our DFT code. These values leave out spin–orbit coupling, which narrows the ground state's gap by 0.05 eV.", "As the Fermi level rises through the gap, the defect's charge goes from +1 to 0, then −1. (+1/0) lies 5.00 eV above the valence-band top and 1.24 eV below the conduction-band bottom. (0/−1) lies 5.55 eV above the valence-band top and 0.70 eV below the conduction-band bottom.", "Counting from the valence-band top, the study from r²SCAN's energies, in the same gap, has (+1/0) at 4.99 eV; (0/−1) at 5.43 eV.", "At a charge of +1, it has 1 Ta at 1.99 Å and 2 Ca at 2.35 to 2.48 Å, where O had 1 Ta at 1.84 Å and 2 Ca at 2.27 to 2.35 Å. At a charge of 0, with one unpaired electron and 79% of the atoms' spin on one Ta, it has 1 Ta at 2.05 Å and 2 Ca at 2.28 to 2.42 Å, where O had 1 Ta at 1.84 Å and 2 Ca at 2.27 to 2.35 Å. At a charge of −1, it has 1 Ta at 2.06 Å and 2 Ca at 2.32 to 2.46 Å, where O had 1 Ta at 1.84 Å and 2 Ca at 2.27 to 2.35 Å.", "In the study in r²SCAN, the last electron at a charge of −1 is bound hardly more deeply, if at all, than one that traps itself in the perfect crystal, which gains 0.74 eV with its self-interaction avoided. So it may belong or pass to the host, and that charge may not be stable. In such a compound of Ta, HSE06's gap may be too wide as well as too narrow, and the levels' depths err with it.", "The remaining notes are on the crystal's structure and ground state.", "The crystal lies 58 meV per atom above another structure of this formula, one built by analogy with a form of Ca₂Nb₂O₇, in space group P2_1.", "Another structure of this formula, a measured one (COD 1001177) in space group Fd-3m, lies 42 meV per atom below the crystal."], "on_the_method": {"known_error": "Twenty donors' levels were 0.13 eV from measured ones on average, but the eight deeper than 0.1 eV were 0.3 off and the worst 1.2."}}, "run_times": {"this_property": ["Our DFT code, r²SCAN single point (11 atoms, 60 k-points): 6 s on 4 vCPUs (AMD EPYC).", "Our DFT code, HSE06 single point with band energies (11 atoms, 30 k-points, bands at 7 k-points): 57 s on 16 vCPUs (AMD EPYC).", "Our DFT code, r²SCAN single point with band energies (11 atoms, 135 k-points, bands at 4 k-points): 7 s on 4 vCPUs (AMD EPYC).", "Our DFT code, r²SCAN DFPT Γ-point phonons, permittivity and Born charges with their ground state (11 atoms, 60 k-points, further k-points of its own for the field's response): 20 s on 16 vCPUs (AMD EPYC).", "pydefect, finite-size charge corrections, 13 runs: 2 to 3 s each on 4 vCPUs (AMD EPYC), summing to 31 s.", "Its runs, timed or not, include those on the perfect crystal, and the semilocal search for the defect's structures."]}}